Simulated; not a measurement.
{"formula": "Mo2Mn3Fe", "space_group": "P6_3/mmc", "property": "plasma frequency and Fermi velocity", "method": {"name": "r²SCAN", "program": "The DFT code and BoltzTraP2 26.3.1", "known_error": "In our tests on 28 metals, its plasma frequencies missed the measured ones by 13% in the median and were mostly too high, most of all in the magnets Fe and FeSn, at 1.7 and 2.6 times the measured."}, "notes": ["BoltzTraP2 interpolated the bands from 1546 irreducible k-points. The sums over the Fermi surface are at 300 K, without spin–orbit coupling, averaged over magnetic domains. The plasma frequency is Drude's, unscreened. All electrons are taken to have one mean free path λ, which isn't calculated. Correlations that make electrons heavier are left out.", "These are the figures of the magnetic order that is given, and can change much with that order.", "The remaining notes are on the crystal's structure and ground state.", "r²SCAN puts the magnetic metals Cr, Fe and Co too low in energy beside many of their compounds, so one that has been made can seem unstable, most of all where that element is among its competing phases.", "r²SCAN can give a metal moments that are too large, or that the real one lacks, and can choose the wrong order."], "caution": "The crystal's structure or ground state is in some doubt; see the notes after the results.", "structure": {"cell": {"a": 4.777, "c": 7.826}, "sites": [["Mo", "4f", "1/3", "2/3", 0.0652], ["Mn", "6h", 0.8296, 0.6592, 0.25], ["Fe", "2a", 0, 0, 0]], "relaxed_in": "r²SCAN", "starting_structure": "a calculated one from the Open Quantum Materials Database"}, "values": {"plasma_frequency_eV": 2.48, "rms_fermi_velocity_1e5_m_per_s": 1.99, "resistivity_times_mean_free_path_1e-16_ohm_m2": 17.1, "lowest_plasma_frequency_eV": 2.3, "highest_plasma_frequency_eV": 2.82, "resistivity_times_mean_free_path_along_best_axis_1e-16_ohm_m2": 13.0, "resistivity_times_mean_free_path_along_worst_axis_1e-16_ohm_m2": 20.3, "spin_polarisation_of_current_percent": -2}, "ground_state": {"method": "r²SCAN", "program": "dft", "energy_above_hull_meV_per_atom": 144, "magnetic_order": "ferrimagnetic"}, "notes_on_the_results": {"notes": ["The plasma frequency is 2.30 eV in the ab plane and 2.82 along c, with a root mean square of 2.48.", "The resistivity times λ is 20.3 × 10⁻¹⁶ Ω m² in the ab plane and 13.0 along c, with a harmonic mean of 17.1.", "The mean plasma frequency is 1.74 eV for the majority spin and 1.77 eV for the minority spin, which add in squares. In these sums the two spins have 0.30 and 0.47 states per eV and atom, with root-mean-square velocities of 2.21 and 1.82 × 10⁵ m/s. With one relaxation time, the current's spin polarisation is 2%, in favour of the minority spin.", "The remaining notes are on the crystal's structure and ground state.", "A non-collinear magnetic order, of which none was calculated, is likely to be lower.", "In its magnetic order, a distortion strains the crystal by up to 1.3% and shifts atoms by up to 0.02 Å, which is averaged out in the structure that is given."]}, "run_times": {"this_property": ["r²SCAN single point with band energies, 11 runs (12 atoms, 576 k-points, spin-polarised): from 26 s (bands at 93 k-points) to 56 s (bands at 320 k-points) on 16 vCPUs (AMD EPYC), summing to 8.0 min.", "BoltzTraP2, band interpolation and Boltzmann transport, 4 runs (12 atoms, 17 bands): from 7 s (93 irreducible k-points) to 21 s (1,546 irreducible k-points) on 4 vCPUs (AMD EPYC), summing to 43 s.", "Together these used 2.2 vCPU-hours."]}}